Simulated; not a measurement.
{"series": "XPS lines: the passivants of one O vacancy (at O113, a vacancy of O) in a stack of amorphous HfO₂ on amorphous In₃GaZn₂O₈, by the passivant", "what_changes": "the passivant. The atom with the hole differs too, as each member says", "about": "These values are gathered from the members' own records, and the series may have further members that aren't given here. A pair of members is compared in the methods that have both. The methods disagree on it if two put it in opposite orders, each by more than any stated margin, and it's otherwise too close to tell if one is within that margin. Signs are counted likewise. A percentage is null where the mean size is within the margin. Agreement between methods doesn't show that they're right.", "quantities": [{"quantity": "the change that the defect makes in an atom's O 1s binding energy, in eV, with the defect in charge 0", "methods_and_checks": ["XPS binding energies by ΔSCF in VASP 6.6.1, with plane waves to 420 eV and PAW potentials, in the screened hybrid HSE06, the meta-GGA r²SCAN and the GGA PBEsol, each self-consistent. A binding energy is the total energy with one core electron taken from one atom, less the ground state's, with the atoms held. The valence electrons relax about the hole. The hole is spherical and has no spin, and the other core electrons are frozen, so there are no multiplets, spin–orbit splittings, satellites or widths. The structures were relaxed beforehand in our DFT code's HSE06. The runs have the one k-point (¼, ¼, ¼). The electron leaves the cell, and the hole's periodic images are removed by this study's own solution of Komsa and Pasquarello's model, with the layers' calculated optical permittivities. That leaves a lone hole at its nearest interface, with the thick layer on each side going on for ever, and with any layer of under 8.5 Å between them as it is. No layer has free carriers. The defect has the lowest form that a search found near its site, from starts that were built by rule or proposed by learned potentials. It's named as it was built, and its bonds show what it became. Only a few of the added and near atoms have a hole. Most near ones were picked for a bond to an added atom or for the largest change of their potential in our DFT code, so they aren't typical. Each charge has the spin that a search for lower electronic states found in our DFT code, and keeps it with the hole. Of the charges that stayed at the defect, those given are up to three that HSE06 has lowest as the Fermi level crosses the upper half of the gap of amorphous In₃GaZn₂O₈, with the one at its top, and the neutral one of a bare O vacancy. None under −4 was tried, and those over +4 only for some impurities and added protons. The defect's own images are removed by that model too, with static permittivities, and its cell is lined up with the clean stack at the far atoms. Each binding energy is calculated as a difference from the same line in a gas, and put on an absolute scale by the measured O 1s at 539.9 eV in H₂O (as given in Huang, J. Chem. Theory Comput., 20, 7990, 2024). A shift uses no measured value. The valence edge of amorphous In₃GaZn₂O₈ is its bulk's, at the layer's middle in the clean stack, in each functional's own bands, and a crystal's includes spin–orbit coupling. Its distance from this cell's last filled level is our DFT code's, with r²SCAN's for PBEsol. A measurement from the Fermi level is higher by that level's height over the edge. Against measurements, this study's HSE06 values (r²SCAN's at metals) were off on average by 0.32 eV (28.4%) in 55 shifts of atoms at interfaces or defects (with the right sign in 50 of the 51 of 0.3 eV or more), 0.33 eV (12.1%) in 16 shifts between layers (with the right sign in 16 of the 16 of 0.3 eV or more) and 0.42 eV (42% of a typical shift of 1 eV) in 38 lines counted from another element's or from a metal's Fermi level. Our marks are 25% with nine right signs in ten for each of the first two groups, and 0.5 eV for the third. By those, the first misses. Without GeO₂'s values, whose miss led us to change Ge's PAW file, the first group was 0.29 eV (26.6%) off, and the first misses. 49 more measured values have no calculated one. A measured peak's assignment to a bonding is itself often inferred, and some were measured on another shell, as Ga's and Ge's 3d. Of the shifts in the first two groups, O's 12 were 0.50 eV (32.1%) off. As a test of the frozen core, HSE06's shifts between gas molecules were set against all-electron ΔSCF in PySCF: O 1s was, on average over 15 shifts, 0.02 eV (1%) off. Each value is one atom's, in one small model, and atoms of one bonding differ by a few tenths of an eV in a glass. The core is frozen but for the hole."], "members": [{"member": "a vacancy of O, with 2 Al in place of 2 Hf beside it (built at O113, Hf144 and Hf178), 1.1 Å into the amorphous HfO₂ from interface 1: O193, bonded to the added Al, with bonds to two Al and one Zn", "note": "With the defect in charge 0, Al261 lies 1.5 Å from the site of Hf144, on which it was put; 6 bonds beyond the defect's own atoms have formed or broken, so the changes include a rearrangement of the stack."}, {"member": "a vacancy of O, with NH (built at O113), 0.1 Å into the amorphous In₃GaZn₂O₈ from interface 1: O114, 2.9 Å from the defect's centre, with bonds to three In and one Zn", "HSE06": -0.13, "r²SCAN": -0.12, "PBEsol": -0.12}]}, {"quantity": "the change that the defect makes in an atom's Zn 2p binding energy, in eV, with the defect in charge 0", "methods_and_checks": ["XPS binding energies by ΔSCF in VASP 6.6.1, with plane waves to 420 eV and PAW potentials, in the screened hybrid HSE06, the meta-GGA r²SCAN and the GGA PBEsol, each self-consistent. A binding energy is the total energy with one core electron taken from one atom, less the ground state's, with the atoms held. The valence electrons relax about the hole. The hole is spherical and has no spin, and the other core electrons are frozen, so there are no multiplets, spin–orbit splittings, satellites or widths. The structures were relaxed beforehand in our DFT code's HSE06. The runs have the one k-point (¼, ¼, ¼). The electron leaves the cell, and the hole's periodic images are removed by this study's own solution of Komsa and Pasquarello's model, with the layers' calculated optical permittivities. That leaves a lone hole at its nearest interface, with the thick layer on each side going on for ever, and with any layer of under 8.5 Å between them as it is. No layer has free carriers. The defect has the lowest form that a search found near its site, from starts that were built by rule or proposed by learned potentials. It's named as it was built, and its bonds show what it became. Only a few of the added and near atoms have a hole. Most near ones were picked for a bond to an added atom or for the largest change of their potential in our DFT code, so they aren't typical. Each charge has the spin that a search for lower electronic states found in our DFT code, and keeps it with the hole. Of the charges that stayed at the defect, those given are up to three that HSE06 has lowest as the Fermi level crosses the upper half of the gap of amorphous In₃GaZn₂O₈, with the one at its top, and the neutral one of a bare O vacancy. None under −4 was tried, and those over +4 only for some impurities and added protons. The defect's own images are removed by that model too, with static permittivities, and its cell is lined up with the clean stack at the far atoms. Each binding energy is calculated as a difference from the same line in a gas, and put on an absolute scale by the measured Zn 2p₃/₂ at 1029.1 eV in Zn (as given in J. Chem. Phys., 68, 696, 1978). A shift uses no measured value. The valence edge of amorphous In₃GaZn₂O₈ is its bulk's, at the layer's middle in the clean stack, in each functional's own bands, and a crystal's includes spin–orbit coupling. Its distance from this cell's last filled level is our DFT code's, with r²SCAN's for PBEsol. A measurement from the Fermi level is higher by that level's height over the edge. Against measurements, this study's HSE06 values (r²SCAN's at metals) were off on average by 0.32 eV (28.4%) in 55 shifts of atoms at interfaces or defects (with the right sign in 50 of the 51 of 0.3 eV or more), 0.33 eV (12.1%) in 16 shifts between layers (with the right sign in 16 of the 16 of 0.3 eV or more) and 0.42 eV (42% of a typical shift of 1 eV) in 38 lines counted from another element's or from a metal's Fermi level. Our marks are 25% with nine right signs in ten for each of the first two groups, and 0.5 eV for the third. By those, the first misses. Without GeO₂'s values, whose miss led us to change Ge's PAW file, the first group was 0.29 eV (26.6%) off, and the first misses. 49 more measured values have no calculated one. A measured peak's assignment to a bonding is itself often inferred, and some were measured on another shell, as Ga's and Ge's 3d. As a test of the frozen core, HSE06's shifts between gas molecules were set against all-electron ΔSCF in PySCF: Zn 2p was, on average over 2 shifts, 0.07 eV (5%) too small. Each value is one atom's, in one small model, and atoms of one bonding differ by a few tenths of an eV in a glass. The core is frozen but for the hole."], "members": [{"member": "a vacancy of O, with 2 Al in place of 2 Hf beside it (built at O113, Hf144 and Hf178), 1.1 Å into the amorphous HfO₂ from interface 1: Zn51, 3.4 Å from the defect's centre, with bonds to three O", "note": "With the defect in charge 0, Al261 lies 1.5 Å from the site of Hf144, on which it was put; 6 bonds beyond the defect's own atoms have formed or broken, so the changes include a rearrangement of the stack.", "PBEsol": 0.9}, {"member": "a vacancy of O, with NH (built at O113), 0.1 Å into the amorphous In₃GaZn₂O₈ from interface 1: Zn51, bonded to the added N, with bonds to three O and one N", "HSE06": -0.21, "r²SCAN": -0.19, "PBEsol": -0.18}]}]}